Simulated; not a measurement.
{"material": "amorphous Dy₀.₈Si₀.₂O₁.₆ on GaN", "family": "amorphous insulators on GaN and silicon carbide", "design": {"channel": "GaN", "host": "Dy", "guest": "Si", "share": 0.2, "nitrogen": 0}, "what": "one cell of amorphous Dy₀.₈Si₀.₂O₁.₆", "formula": "Dy32O64Si8", "method": "Quenched from the melt with the learned potential PET-MAD, which also gave the vibrations, and relaxed with its cell in r²SCAN (our DFT code). The gap with vibrations is from one snapshot, so its difference from the gap at rest is noisy. A gap is at Γ. It passes over one filled level for every 20 anions, and up to as many empty ones that are spread over fewer than ten atoms. The optical permittivity is from r²SCAN in VASP.", "check_against_measurements": {"summary": "Barriers for holes were compared with 18 photoemission values from three groups, mostly of simple oxides on GaN. A change of insulator within one group's values was 0.63 eV off, against 1.03 eV for predicting no change, but among the metal oxides alone it was hardly better than predicting no change. Barriers for electrons failed the same check (1.6 eV off, no better than no change), and oxynitrides, the interface's own dipole and the other properties are unchecked.", "properties": {"barrier for holes": {"bar": "missed, with an error in a change of 0.63 eV, where 0.5 was allowed and predicting no change gives 1.03", "least_change_taken_as_resolved": "0.65 eV"}}, "failed": {"barrier for electrons": "an error in a change of 1.63 eV, against a bar of 0.50 and 1.60 for predicting no change"}}, "known_limit": "Against 12 measured cases on GaN and SiC, ten of this method's conduction edges were within about 0.8 eV, as often high as low. MgO's was about 3 eV too low, and that of an oxide of Al and Ti 1.5 eV too high. So a change in the barrier for electrons between insulators was no better than predicting none. Where our DFT code holds a lanthanide's 4f shell in the core, it uses pslibrary's PAW files with an added f projector. That projector was set by agreement with VASP, so a repeat in VASP isn't wholly independent.", "caveats": ["The learned potential treated Dy as Y. DFT has Dy with its 4f shell in the core, so the edges leave out any 4f levels.", "By our own rule, a cell is partly crystallised if its cations' strongest Bragg peak is over half a perfect crystal's. Glassy ones have 0.15 to 0.4 of it, and some lie between.", "The hybrid's gaps of these glasses can miss those of real films by about 2 eV either way. Silica's is 9.9 eV against a measured 8.9 (Afanas'ev and Stesmans, 2000), and MgO's barriers on GaN are 2.3 eV for holes and 0.1 for electrons, against a measured 1.2 and 2.8 (Supardan and colleagues, 2019)."], "quench_ps": 13.8, "partly_crystallised": false, "density_g_cm3": 7.283, "optical_permittivity_zz": 3.497, "gap_ev": {"r2scan": 4.286, "hse06": 5.302, "dielectric_dependent_pbe0": 6.366, "dielectric_dependent_pbe0_with_vibrations": 6.129}, "cations": {"Dy": {"anions_around": 6.406, "median_bond_angstrom": 2.303}, "Si": {"anions_around": 4.0, "median_bond_angstrom": 1.634}}, "largest_force_left_ev_angstrom": 0.054, "structure_from_learned_potential": {"lattice_angstrom": [[11.426, 0.0, 0.0], [0.0, 11.426, 0.0], [0.0, 0.0, 11.426]], "sites_fractional": [["Dy", 0.1964, 0.9753, 0.0135], ["Dy", 0.1514, 0.4309, 0.0276], ["O", 0.6343, 0.6003, 0.1472], ["Si", 0.6751, 0.0461, 0.0832], ["O", 0.1047, 0.496, 0.5058], ["O", 0.9361, 0.1198, 0.7923], ["O", 0.8605, 0.7263, 0.0166], ["Dy", 0.6987, 0.8183, 0.9525], ["O", 0.0439, 0.8951, 0.8251], ["Si", 0.6499, 0.8485, 0.4212], ["Dy", 0.3992, 0.2459, 0.0129], ["O", 0.0913, 0.5406, 0.1692], ["Si", 0.0025, 0.7222, 0.3882], ["Dy", 0.267, 0.6247, 0.4947], ["Dy", 0.317, 0.1342, 0.5047], ["Dy", 0.9202, 0.5552, 0.5746], ["O", 0.0783, 0.019, 0.1707], ["O", 0.1547, 0.3474, 0.3395], ["O", 0.1435, 0.7138, 0.3556], ["O", 0.6401, 0.4432, 0.6794], ["O", 0.7976, 0.3374, 0.9365], ["Dy", 0.3876, 0.3983, 0.2687], ["Dy", 0.2123, 0.6846, 0.1513], ["O", 0.551, 0.8306, 0.8109], ["Dy", 0.9303, 0.1965, 0.9939], ["O", 0.4715, 0.0143, 0.6062], ["O", 0.7765, 0.1456, 0.1056], ["Dy", 0.1934, 0.2014, 0.7835], ["Si", 0.8114, 0.2929, 0.4498], ["O", 0.0266, 0.3046, 0.1234], ["O", 0.5675, 0.1088, 0.1558], ["O", 0.3435, 0.8934, 0.8957], ["O", 0.6592, 0.6051, 0.9024], ["O", 0.4065, 0.6961, 0.3979], ["Dy", 0.5061, 0.038, 0.7953], ["O", 0.968, 0.9667, 0.5827], ["Dy", 0.6082, 0.6285, 0.7185], ["Dy", 0.4989, 0.732, 0.2319], ["O", 0.9256, 0.4123, 0.7119], ["O", 0.4182, 0.6607, 0.869], ["O", 0.3692, 0.1647, 0.84], ["O", 0.4103, 0.5598, 0.6426], ["Dy", 0.0127, 0.1416, 0.5365], ["Dy", 0.1558, 0.9224, 0.3194], ["O", 0.816, 0.9021, 0.7918], ["O", 0.8054, 0.435, 0.4607], ["O", 0.3184, 0.4335, 0.4577], ["Dy", 0.7156, 0.5557, 0.3167], ["O", 0.1347, 0.3916, 0.8217], ["O", 0.2748, 0.3308, 0.1271], ["O", 0.5364, 0.9029, 0.3531], ["O", 0.3057, 0.8603, 0.1933], ["O", 0.1265, 0.1483, 0.9473], ["Dy", 0.4168, 0.0253, 0.2474], ["O", 0.9666, 0.8405, 0.32], ["Dy", 0.4234, 0.8485, 0.5264], ["Dy", 0.7937, 0.5237, 0.0154], ["O", 0.3587, 0.1957, 0.3189], ["O", 0.0663, 0.596, 0.7395], ["O", 0.1925, 0.6161, 0.9598], ["Dy", 0.2873, 0.547, 0.7974], ["O", 0.3608, 0.4237, 0.9205], ["O", 0.5213, 0.3616, 0.112], ["Dy", 0.823, 0.8453, 0.6074], ["O", 0.5092, 0.7827, 0.0325], ["O", 0.6407, 0.1524, 0.7275], ["O", 0.9216, 0.608, 0.3622], ["O", 0.5582, 0.4503, 0.3565], ["O", 0.8139, 0.2233, 0.5746], ["Dy", 0.1247, 0.8883, 0.6516], ["Dy", 0.0274, 0.7089, 0.918], ["Dy", 0.9218, 0.888, 0.138], ["Si", 0.1836, 0.3828, 0.4725], ["O", 0.1848, 0.0656, 0.6491], ["O", 0.6134, 0.7871, 0.5486], ["O", 0.7914, 0.6636, 0.6614], ["O", 0.91, 0.9961, 0.9781], ["O", 0.3792, 0.5828, 0.1679], ["O", 0.9352, 0.2618, 0.3891], ["O", 0.1758, 0.2799, 0.5702], ["O", 0.6903, 0.7448, 0.3353], ["O", 0.9708, 0.5119, 0.9263], ["Dy", 0.985, 0.4272, 0.2755], ["Dy", 0.6721, 0.2822, 0.1981], ["Dy", 0.5059, 0.4194, 0.5413], ["Si", 0.4445, 0.7958, 0.9043], ["O", 0.318, 0.9635, 0.4171], ["O", 0.0893, 0.8104, 0.0659], ["O", 0.6979, 0.2375, 0.3838], ["O", 0.1315, 0.0971, 0.3974], ["O", 0.312, 0.0944, 0.1039], ["O", 0.2675, 0.7725, 0.6118], ["Dy", 0.6268, 0.1216, 0.5423], ["Dy", 0.1664, 0.1923, 0.2188], ["O", 0.7234, 0.9186, 0.127], ["O", 0.4767, 0.2396, 0.538], ["Dy", 0.7547, 0.3045, 0.7516], ["Si", 0.9254, 0.9842, 0.837], ["Dy", 0.4962, 0.5426, 0.0161], ["Si", 0.0194, 0.4729, 0.7973], ["O", 0.992, 0.7397, 0.5312], ["O", 0.6287, 0.0188, 0.9521], ["O", 0.8034, 0.4309, 0.1944], ["O", 0.7328, 0.9542, 0.4669]]}, "structure_after_r2scan": {"lattice_angstrom": [[11.179, 0.02, 0.158], [0.02, 11.387, 0.1], [0.158, 0.1, 11.553]], "sites_fractional": [["Dy", 0.1945, 0.9784, 0.0181], ["Dy", 0.1549, 0.4332, 0.0251], ["O", 0.6324, 0.6053, 0.147], ["Si", 0.6699, 0.0498, 0.0815], ["O", 0.0997, 0.4953, 0.5049], ["O", 0.9355, 0.1212, 0.7886], ["O", 0.8579, 0.7266, 0.0166], ["Dy", 0.6982, 0.8223, 0.9511], ["O", 0.0456, 0.8985, 0.8282], ["Si", 0.6595, 0.8516, 0.4143], ["Dy", 0.4051, 0.245, 0.018], ["O", 0.0888, 0.5428, 0.1643], ["Si", 0.9981, 0.7157, 0.3849], ["Dy", 0.267, 0.6251, 0.4948], ["Dy", 0.3196, 0.1337, 0.505], ["Dy", 0.9094, 0.5484, 0.5724], ["O", 0.0689, 0.0195, 0.1749], ["O", 0.1631, 0.355, 0.3362], ["O", 0.1433, 0.7092, 0.3543], ["O", 0.6453, 0.4374, 0.6787], ["O", 0.798, 0.3357, 0.9364], ["Dy", 0.3812, 0.4003, 0.2692], ["Dy", 0.21, 0.6887, 0.1513], ["O", 0.5538, 0.8356, 0.811], ["Dy", 0.9276, 0.198, 0.9975], ["O", 0.4708, 0.0124, 0.6077], ["O", 0.775, 0.1436, 0.1135], ["Dy", 0.1958, 0.2036, 0.7869], ["Si", 0.8135, 0.29, 0.4497], ["O", 0.0249, 0.306, 0.1234], ["O", 0.5573, 0.1169, 0.1479], ["O", 0.336, 0.89, 0.8935], ["O", 0.6572, 0.6002, 0.905], ["O", 0.4142, 0.6946, 0.3978], ["Dy", 0.5053, 0.0371, 0.7955], ["O", 0.9824, 0.9583, 0.5765], ["Dy", 0.6049, 0.6195, 0.7247], ["Dy", 0.5013, 0.7385, 0.2286], ["O", 0.9283, 0.4154, 0.7148], ["O", 0.4235, 0.6599, 0.8579], ["O", 0.3697, 0.1636, 0.8485], ["O", 0.4154, 0.5546, 0.6411], ["Dy", 0.0157, 0.141, 0.5417], ["Dy", 0.1478, 0.9238, 0.3252], ["O", 0.8165, 0.902, 0.7896], ["O", 0.7969, 0.4319, 0.4592], ["O", 0.3216, 0.4346, 0.4603], ["Dy", 0.7131, 0.557, 0.3118], ["O", 0.1376, 0.3925, 0.8229], ["O", 0.2749, 0.3309, 0.1276], ["O", 0.5413, 0.9094, 0.3541], ["O", 0.3018, 0.8644, 0.1983], ["O", 0.122, 0.1471, 0.9476], ["Dy", 0.4133, 0.0265, 0.251], ["O", 0.9624, 0.8354, 0.3172], ["Dy", 0.4293, 0.8464, 0.5255], ["Dy", 0.7916, 0.5226, 0.0164], ["O", 0.3654, 0.1977, 0.3208], ["O", 0.0771, 0.5993, 0.7413], ["O", 0.1989, 0.6214, 0.9617], ["Dy", 0.288, 0.548, 0.7937], ["O", 0.3598, 0.4244, 0.9223], ["O", 0.5225, 0.3683, 0.1101], ["Dy", 0.8251, 0.842, 0.6065], ["O", 0.5009, 0.7771, 0.0271], ["O", 0.6439, 0.1476, 0.7255], ["O", 0.917, 0.6023, 0.3568], ["O", 0.5618, 0.4365, 0.3468], ["O", 0.8193, 0.2221, 0.5751], ["Dy", 0.1364, 0.8926, 0.6601], ["Dy", 0.0302, 0.7122, 0.9193], ["Dy", 0.914, 0.8883, 0.14], ["Si", 0.183, 0.3843, 0.471], ["O", 0.189, 0.0703, 0.6535], ["O", 0.6228, 0.7867, 0.5409], ["O", 0.7893, 0.662, 0.6679], ["O", 0.9005, 0.9959, 0.9767], ["O", 0.377, 0.5864, 0.173], ["O", 0.9422, 0.2636, 0.3892], ["O", 0.1736, 0.278, 0.5657], ["O", 0.6958, 0.7491, 0.326], ["O", 0.9717, 0.5154, 0.9254], ["Dy", 0.9839, 0.428, 0.2737], ["Dy", 0.6648, 0.2845, 0.2075], ["Dy", 0.5139, 0.4176, 0.5366], ["Si", 0.4418, 0.7941, 0.8993], ["O", 0.3146, 0.9597, 0.4233], ["O", 0.0853, 0.8139, 0.0658], ["O", 0.7012, 0.2298, 0.3877], ["O", 0.1333, 0.1002, 0.3967], ["O", 0.3056, 0.0973, 0.1107], ["O", 0.2727, 0.7667, 0.6145], ["Dy", 0.6304, 0.1173, 0.5442], ["Dy", 0.16, 0.1938, 0.2208], ["O", 0.7083, 0.9177, 0.1259], ["O", 0.479, 0.239, 0.5428], ["Dy", 0.7588, 0.2982, 0.7541], ["Si", 0.9231, 0.986, 0.8374], ["Dy", 0.4909, 0.5465, 0.018], ["Si", 0.0221, 0.477, 0.7971], ["O", 0.9809, 0.7294, 0.5252], ["O", 0.6288, 0.0261, 0.9506], ["O", 0.8006, 0.4297, 0.1939], ["O", 0.7442, 0.955, 0.4613]]}, "run_times": ["r²SCAN and HSE06 on the channel's crystal in our DFT code (4 atoms): 11 s on 16 vCPUs (Intel Xeon).", "melt, quench and vibrations of the glass with PET-MAD, 6 runs (104 atoms): 2,718 to 3,386 s each on 4 vCPUs (AMD EPYC).", "r²SCAN relaxation of the glass in our DFT code, 6 runs (104 atoms): 102 to 587 s each on 16 vCPUs (AMD EPYC, Intel Xeon).", "levels of the glass in our DFT code, once with HSE06 and twice with dielectric-dependent PBE0, 6 runs (104 atoms): 257 to 673 s each on 16 vCPUs (AMD EPYC, Intel Xeon).", "melt and quench of the insulator on the channel with PET-MAD, 10 runs (281 atoms): 924 to 1,622 s each on 16 vCPUs (AMD EPYC, Intel Xeon).", "r²SCAN relaxation of the stack in our DFT code, 10 runs (371 atoms): 361 to 943 s each on 16 vCPUs (AMD EPYC, Intel Xeon)."]}